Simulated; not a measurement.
{"formula": "Hf3VP4", "space_group": "P3m1", "property": "magnetic ordering temperature, exchange couplings and magnons", "method": {"name": "r²SCAN linear response, with a classical Monte Carlo", "program": "The DFT code and UppASD 6.0.2"}, "notes": ["The spins are turned slightly, with all the electrons free to relax, and the energy is mapped on E = −Σ J e·e over pairs of unit vectors, so a positive J favours parallel spins.", "The response is on a k-mesh of 405 points, with 172 empty bands and a smearing of 0.1 eV.", "The model leaves out anisotropy, which can hold a collinear order against a small gain.", "The Curie–Weiss temperature is much rougher than an ordering temperature, and can have the wrong sign where couplings compete.", "A coupling's neighbours are the number of such pairs that an atom of its first site has, on average.", "The values leave out spin–orbit coupling.", "The remaining notes are on the crystal's structure and ground state.", "r²SCAN can give a metal moments that are too large, or that the real one lacks, and can choose the wrong order."], "caution": "Some of these results are doubtful; see the notes after them.", "values": {"neel_temperature_K": null, "mean_field_temperature_K": null, "curie_weiss_temperature_K": -99, "model_keeps_the_order": false, "magnon_bandwidth_meV": null, "mean_spins_with_what_they_induce_μB": {"V": 1.63}, "chief_couplings": [{"pair": "V–V", "distance_Å": 3.65, "neighbours": 2, "spins": "parallel", "J_meV": 37.2}, {"pair": "V–V", "distance_Å": 3.65, "neighbours": 4, "spins": "opposed", "J_meV": -28.6}, {"pair": "V–V", "distance_Å": 6.32, "neighbours": 4, "spins": "opposed", "J_meV": 2.0}, {"pair": "V–V", "distance_Å": 6.32, "neighbours": 2, "spins": "parallel", "J_meV": 0.7}, {"pair": "V–V", "distance_Å": 7.29, "neighbours": 4, "spins": "parallel", "J_meV": 2.3}, {"pair": "V–V", "distance_Å": 7.29, "neighbours": 2, "spins": "parallel", "J_meV": -0.6}, {"pair": "V–V", "distance_Å": 12.5, "neighbours": 4, "spins": "parallel", "J_meV": 0.29}, {"pair": "V–V", "distance_Å": 12.5, "neighbours": 8, "spins": "half opposed", "J_meV": 0.02}]}, "structure": {"cell": {"a": 3.647, "c": 11.959}, "sites": [["Hf", "1a", 0, 0, 0], ["Hf", "1a", 0, 0, 0.2762], ["Hf", "1b", "1/3", "2/3", 0.5212], ["V", "1b", "1/3", "2/3", 0.7799], ["P", "1a", 0, 0, 0.6566], ["P", "1b", "1/3", "2/3", 0.1382], ["P", "1c", "2/3", "1/3", 0.3979], ["P", "1c", "2/3", "1/3", 0.8782]], "relaxed_in": "r²SCAN", "starting_structure": "a calculated one from the Open Quantum Materials Database"}, "ground_state": {"method": "r²SCAN", "program": "dft", "energy_above_hull_meV_per_atom": 35, "magnetic_order": "antiferromagnetic"}, "notes_on_the_results": {"notes": ["With all its spins parallel, the crystal lies 107 meV per spin above this order in r²SCAN, which is far more than in the model. So its spins don't follow the model, and none of these values can be relied on.", "In this calculation it is a metal.", "All of one atom's couplings add up to: V +191 meV. In such a sum each counts as positive where it favours this order. The model fades them out between 7 and 14 Å, and each sum is of the faded ones, though the chief couplings are given whole. Pairs that the crystal's symmetry relates have different couplings in this order, which no Heisenberg model on a rigid lattice would give. One cause may be that the order strains the cell, so that the pairs' lengths differ from those listed by up to 0.05 Å. The couplings are therefore averaged for all but the magnons, and then add up to: V +19.5 meV. In the model, parallel spins lie 23 meV per spin above this order, with the structure held.", "Cooled in UppASD, the model ends in a spiral or canted state, 3.6 meV per spin below this order. That gain is 26.9% of the cooled state's energy. In that state the V–V pairs at 3.65 Å that are parallel in this order have a mean cosine of −0.50, and the V–V pairs at 3.65 Å that are opposed in this order have a mean cosine of −0.50.", "In a classical Monte Carlo (UppASD) the cooled state orders at 42 K, against 103 K in mean field. Since that state isn't the collinear order that was calculated, neither of its temperatures is given as a value. Couplings from small turns may not hold so far from the calculated order, so they suggest only that turning some spins would lower it. In one direction its order has next to no stiffness, since its layers or chains are hardly coupled or since couplings cancel, and a lone layer or chain of such spins never quite orders. So the Monte Carlo's figure is only an estimate: the temperature at which the order spreads across the finite sample that was simulated, or across one of its layers. Whether and where the real crystal orders would depend on its anisotropy and on quantum fluctuations, which are left out. In at least one direction its spins are joined only by pairs over 10.5 Å apart, whose couplings the model mostly or wholly fades out, so the metal's own may be stronger.", "The remaining notes are on the crystal's structure and ground state.", "In its magnetic order, a distortion strains the crystal by up to 0.7% and shifts atoms by up to 0.03 Å, which is averaged out in the structure that is given."]}, "run_times": {"this_property": ["r²SCAN single point (16 atoms, 60 k-points, spin-polarised, light settings): 32 s on 4 vCPUs (Intel Xeon).", "r²SCAN single point with exchange couplings (16 atoms, 405 k-points, spin-polarised): 45 min on 32 vCPUs (Intel Xeon).", "UppASD, classical Heisenberg Monte Carlo temperature scan with the model's ground state and spin waves (2 spins and 84 couplings per cell, supercells of some thousands of spins): 76 s on 16 vCPUs (AMD EPYC).", "Together these used 24 vCPU-hours."]}}